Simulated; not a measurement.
{"formula": "Fe2MnAl", "space_group": "I4mm", "property": "a calculation that gave no result", "of": {"calculation": "a search for hops in a learned potential", "settings": {"ion": "Fe", "by": "interstitial"}}, "method": {"name": "a search for hops in a learned potential, for the crystal as relaxed in r²SCAN", "program": "UPET 0.3.1, and the DFT code"}, "notes": ["The remaining notes are on the crystal's structure and ground state.", "r²SCAN puts the magnetic metals Cr, Fe and Co too low in energy beside many of their compounds, so one that has been made can seem unstable, most of all where that element is among its competing phases.", "A non-collinear magnetic order, of which none was calculated, may be lower.", "r²SCAN can give a metal moments that are too large, or that the real one lacks, and can choose the wrong order."], "caution": "The crystal's structure or ground state is in some doubt; see the notes after the results.", "structure": {"cell": {"a": 3.622, "c": 7.718}, "sites": [["Fe", "4b", 0, 0.5, 0], ["Mn", "2a", 0, 0, 0.2472], ["Al", "2a", 0, 0, 0.7485]], "relaxed_in": "r²SCAN", "starting_structure": "a calculated one from the Materials Project"}, "ground_state": {"method": "r²SCAN", "program": "dft", "energy_above_hull_meV_per_atom": 85, "magnetic_order": "antiferromagnetic"}, "notes_on_the_results": {"notes": ["No barrier is given for interstitial Fe in all three directions, since the search in the learned potential failed to reach the saddle of a hop that may decide the barrier. So DFT had no sound path to calculate. The search ran in the learned potential PET-OMat, in a supercell of 64 atoms that repeats every 10.2 Å, with the crystal's lattice held. The interstitial and its saddles were then relaxed again in a cell of 320 atoms (15.4 Å), whose energies are given. The interstitial can rest in several forms. Form A is at (0.00, 0.00, 0.37), with 1 Mn at 2.01 Å and 4 Fe at 2.25 Å (1 atom of Mn has moved 1.1 Å). Form B, which is as low, is at (0.00, 0.00, 0.12), with 1 Mn at 2.01 Å and 4 Fe at 2.25 Å (1 atom of Mn has moved 1.1 Å). Energies are counted from the interstitial's lowest form. The interstitial's lowest hops are one from form A to form A, in which 2 atoms move together, by 2.06 and 2.05 Å, with its saddle at 0.75 eV; one from form B to form B, in which 2 atoms move together, by 2.05 and 2.05 Å, at 0.76 eV; one from form A to form B, in which 2 atoms move together, by 2.05 and 2.05 Å, at 1.36 eV; one from form A to form B, of 1.92 Å along c, at 1.82 eV. Of 10 candidate hops, 9 were followed to a saddle, and 5 of those proved to be several hops in a row. As the potential relaxes them, without DFT, the hops that it followed to a saddle cross the crystal in all three directions at 1.82 eV, which is at best an upper limit. That figure doesn't count as a value. Halfway along, and roughly relaxed by the potential in the smaller cell, one hop whose saddle wasn't reached lies at 2.51 eV. The search broke down there, so that is no result. Its band had its highest image at 13.64 eV when given up, which is no result either. Every barrier, place, length and energy here, but the perfect crystal's, comes from structures that the learned potential relaxed and DFT didn't. For such a defect a potential can be much farther from DFT than for a simple ion in a salt. Fixed settings of the search for hops, unless a run says otherwise: BFGS relaxes the defect's forms to 0.015 eV/Å or for 150 steps, whichever comes first. Each hop is first relaxed halfway along, in up to 5 of the roomiest ways past the atoms in between. Only hops that may bear on a barrier, and a few more, get a band, by one of those ways. Another way gets one only if its middle lies below that band's top, so a lower way can be missed. A band starts with 5 to 9 images between its ends, and has springs of 1 eV/Å² and the improved tangent. FIRE moves it to 0.3 eV/Å or for 25 steps, and then, with its top image climbing and looser limits for the others, to 0.04 eV/Å or for 80 steps. A band that passes a resting place is split there. A top image that hasn't settled is then moved on its own, by BFGS. A hop is given up if its ends relax to other places, if over 0.12 eV/Å is left on its top image, or if an atom jumps over 2.2 Å between images. In a larger cell BFGS relaxes each form and saddle to 0.01 eV/Å or for 110 steps, with a saddle kept from moving along its band. Any band still running 120 minutes into the search is stopped, and so is any relaxation at 180 minutes. In the supercell the potential has 0.86 eV for the saddle that limits its own easiest path, and on the same structures, with no atom moved, a second potential, MACE-MPA-0, has 0.42 eV.", "The remaining notes are on the crystal's structure and ground state.", "The crystal's structure is within 0.1 Å of space group I4/mmm.", "The crystal's relaxation began in space group Fm-3m with 4 atoms in the primitive cell, and didn't keep that symmetry.", "Another structure of this formula, one from the Materials Project in space group F-43m, lies 71 meV per atom below the crystal."]}, "run_times": {"this_calculation": ["The learned potential PET-OMat, relaxations and nudged elastic bands for an interstitial's hops, then single points of the smaller cell in MACE-MPA-0 (65 atoms, at least 9 paths, minima and saddles relaxed again with 321 atoms): 26 min on 16 vCPUs (AMD EPYC)."]}}